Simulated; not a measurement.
{"formula": "InAl3Sb4", "space_group": "P-43m", "property": "second-order optical susceptibility", "method": {"name": "r²SCAN perturbation theory to third order, for the electrons at low frequency with the ions held, on the structure from r²SCAN+rVV10", "program": "The DFT code, with our own scripts for the figures over directions", "known_error": "In our tests on CdTe, ZnGeP₂, GaAs and ZnO, whose gaps in r²SCAN are under 1.5 eV, the largest entries were 1.2, 1.2, 1.35 and 3.2 times those measured with infrared light (ZnO's by Zu et al., arXiv:2304.14532), and a smaller entry was far rougher."}, "notes": ["The response has local fields but no excitons, and keeps r²SCAN's own gap, which is about 1.2 eV on its k-mesh, though a mesh can miss the band edges.", "d is half of χ⁽²⁾, in Voigt's notation with x, y and z along a, b and c. Symmetry, and Kleinman's at low frequency, gives the entries that aren't listed, and all change sign in the inverted crystal.", "A powder's d is Kurtz and Perry's root mean square over orientations, which ignores phase matching. The largest d is a size, without its sign.", "A direction in square brackets is a lattice vector's.", "The values leave out spin–orbit coupling.", "The remaining notes are on the crystal's structure and ground state.", "Without spin–orbit coupling, a narrow gap in r²SCAN+rVV10 of a compound of Sb, Te, Hg or Tl can be too wide as well as too narrow.", "With spin–orbit coupling a gap in r²SCAN+rVV10 is usually too narrow, so it needn't be nearer the real one than the gap without."], "values": {"powder_d_pm_per_V": 77.2, "largest_d_with_pump_and_harmonic_polarised_alike_pm_per_V": 105, "light_polarised_for_that_d": "along [111]", "d_pm_per_V": {"d14": 91.3}, "refractive_index": 3.316, "miller_ratio_pm_per_V": 0.077}, "structure": {"cell": {"a": 6.245}, "sites": [["In", "1a", 0, 0, 0], ["Al", "3c", 0, 0.5, 0.5], ["Sb", "4e", 0.2582, 0.2582, 0.2582]], "relaxed_in": "r²SCAN+rVV10", "starting_structure": "an ordered model of a disordered alloy, made by putting other elements into a structure from the Materials Project or the Crystallography Open Database and relaxing it with the learned potential PET-OMat"}, "ground_state": {"method": "r²SCAN+rVV10", "program": "dft", "energy_above_hull_meV_per_atom": 6, "magnetic_order": "none"}, "notes_on_the_results": {"notes": ["Miller's ratio is the powder's d over the cube of the mean linear susceptibility. The run bounds its own numerical error at 0.05 pm/V in an entry of d."]}, "run_times": {"this_property": ["r²SCAN DFPT Raman tensors and χ⁽²⁾ with their ground state (8 atoms, 4×4×4 k-mesh, 8×8×8 k-mesh for the density and further k-points of its own for the field's response): 2.2 min on 16 vCPUs (AMD EPYC)."]}}